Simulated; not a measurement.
{"title": "On FeCl₂(10-14), Hhfac hands one hfac to one Fe atom, and leaves with one of the surface's halogen atoms", "sort": "barrier of a ligand exchange", "process": "A model of a step in thermal atomic layer etching. Materials and reagents are varied systematically, so this pair needn't be a known or workable etch.", "equation": "Cl* + Hhfac → hfac* + HCl", "notation": "A star marks what is bound to the surface. Each gas is the one written molecule, though some would condense or form dimers, as those of Al and Ga do strongly. hfac is hexafluoroacetylacetonate.", "surface": "FeCl₂(10-14). The reacting atom is one of the top Fe atoms, chosen for its low coordination. It starts with 5 Cl as neighbours, of which no Cl is terminal. Only paths that hand the ligand to that atom were searched.", "series": [{"series": "On chlorides, heavier halides and chlorinated surfaces, Hhfac hands one hfac to a metal atom, and leaves with one of the surface's halogen atoms", "what_changes": "the surface", "here": "FeCl₂(10-14)"}, {"series": "On the (10-14) face of a dichloride of the CdCl₂ type, Hhfac hands one hfac to a metal atom, and leaves with one of the surface's halogen atoms", "what_changes": "the compound", "here": "FeCl₂"}, {"series": "On FeCl₂(10-14), HL hands one L to one Fe atom, and leaves with one of the surface's halogen atoms", "what_changes": "the ligand L", "here": "hfac"}], "method": {"slab": "The slab was cut from the crystal, at r²SCAN+rVV10's lattice, as a stoichiometric and nonpolar one whose ending the learned potential PET-MAD chose. Both its sides were relaxed in r²SCAN+rVV10 before its lowest atoms were held. Its ions start in high spin, all parallel. The searches for lower electronic states keep that order, and no Hubbard U is used. For this record DFT relaxed all but the 18 held atoms of the slab's 72 (Fe₂₄Cl₄₈), in a periodic cell of 12.71 by 12.71 Å at 68° (1.50 nm²) that is 27.5 Å high.", "dft": "Plane-wave PAW DFT, with a cutoff of 570 eV (around which the plane waves fade out), the Γ point alone, Gaussian smearing of 0.02 eV and a dipole correction. Each gas is one molecule in a box, at the same cutoff. Structures were converged on r²SCAN+rVV10's own forces, to 0.03 eV/Å unless a doubt says otherwise, by our optimiser, in which a learned potential only chooses the next point. Each energy is then a single point with a search for lower electronic states, magnetic ones included. The values in HSE06-D3(BJ), rev-vdW-DF2 and RPBE are such single points on r²SCAN+rVV10's structures, and not those methods' own minima or saddles. RPBE has no dispersion term, so can put a state that dispersion binds, as it does a large adsorbed molecule, far too high.", "search": "Paths were searched with the potential PET-MAD (PET-MAD-S 1.6, learned from r²SCAN without spin), with D3(BJ) added. From 32 choices of reacting atoms it relaxed 316 poses with the bonds half made, tried to climb from 55 of them to saddles, and drove the bonds from 30 other starts, and found 42 paths, repeats included. The choices were of these sorts: H goes to a bridging Cl of the same Fe atom; H goes to a bridging Cl that isn't bonded to that Fe atom. 4 of the lowest paths were then tried in the DFT run that was kept. The record gives one that runs downhill from the gas if there is one, and otherwise the lowest, preferring those without side reactions. Each saddle has a negative curvature in DFT, and was followed down on both sides. A lower path, or another reaction altogether, may exist. Any barrier between the gas and the path's start wasn't searched for in DFT. Where a path's products lie above its saddle, it was ranked mostly by their energy in the potential. That potential was shown Mg in place of Fe, and Zn for the reacting atom. The potential also searched for deeper bound states, from about 30 starts in which the ligand had already passed. In r²SCAN+rVV10, none had a rise to the products over 0.1 eV above the path's largest.", "zero_point_terms": "They are harmonic, from the vibrations of 15 atoms at and around the reacting bonds, with all the others held. None is given for a value whose free molecule isn't wholly among those atoms.", "warnings": "The optimiser's points go through the program's interface for dynamics, which can warn of a trajectory's energy whenever the search jumps to an unrelated structure. A real change of electronic state at a given structure shows against its single point, and is then listed as a doubt."}, "known_errors": ["This sort missed our check against the temperatures at which chlorosilanes begin to exchange Cl for F on fluoride powders, which tests only an order. Over 14 cases, the path's highest point over the free reagent in r²SCAN+rVV10 put 16 of 22 like pairs (73%) in the measured order, where the mark was 75% and chance gives 50%. No other reagent or sort of surface was tested. Si(CH₃)₄, which doesn't react, lay above SiCl₄ on 5 of the 5 fluorides that have both values, where the mark was 5 of 6. No single step's measured barrier was found.", "A search with twice the effort and another seed led DFT to a highest saddle or a product over 0.1 eV lower in 8 of 28 repeated cases (by up to 1.19 eV), and to another sort of outcome in 3. On bare oxides alone, it found a lower one in 4 of 7. A finer k-mesh changed 14 cases' energies by 0.003 eV on average (0.4% of their mean size), and by at most 0.01.", "Molecules and crystals passed our check of the changes between like cases, against measured or tabulated enthalpies, which include the vibrations that these energies lack. r²SCAN+rVV10's mean errors, with their shares of the enthalpies' mean size, were 0.17 eV (5%) for 19 sublimations of halides, 0.10 eV (9%) for 13 gaseous dimers and adducts, 0.31 eV (33%) for 9 gas reactions that each exchange two to four F for Cl (half of it from InF₃ alone) and 0.33 eV (35%) for 4 reactions that form gaseous acetylacetonates. In the first two groups its values mostly lie above the enthalpies. On r²SCAN+rVV10's structures the four shares were 4, 8, 50 and 52% in HSE06-D3(BJ); 11, 10, 39 and 46% in rev-vdW-DF2; 43, 42, 41 and 53% in RPBE; 4, 5, 35 and 24% in ωB97M-V.", "Energies are electronic ones, extrapolated to no smearing, with no zero-point, thermal or entropy terms and no spin–orbit coupling. They hold for this slab and coverage, and the slab's size wasn't varied for this case."], "doubts": ["Some of these results are doubtful; see the notes after them."], "reacting_bonds": {"site_and_mechanism": "H goes to a bridging Cl of the same Fe atom", "bonds_to_form": ["O74–Fe22", "H73–Cl61"], "bonds_to_break": ["H73–O86"], "bonds_free_to_break_or_stay": ["Cl61–Fe21", "Cl61–Fe22"]}, "outcome": "One saddle was found on the path. The step's largest rise is from the adsorbed complex to the products apart.", "values": [{"quantity": "barrier", "definition": "The energy of the saddle less that of the adsorbed complex. The path itself starts 0.04 eV above the latter, and no barrier between those two was calculated.", "eV": {"r²SCAN+rVV10": 0.72, "HSE06-D3(BJ)": 0.7, "rev-vdW-DF2": 0.58, "RPBE": 0.81}, "agreement": "The slab's 3 methods with dispersion span 0.14 eV, or 19% of r²SCAN+rVV10's value.", "zero_point_term_to_add_eV": {"r²SCAN+rVV10": -0.14}}, {"quantity": "saddle's energy from the gas", "definition": "The energy of the saddle less that of the reactants apart. It's negative where the saddle lies below the gas's level.", "eV": {"r²SCAN+rVV10": -0.11, "HSE06-D3(BJ)": 0.13, "rev-vdW-DF2": 0.01, "RPBE": 1.12}, "agreement": "The slab's 3 methods with dispersion disagree on the sign, and span 0.24 eV, at least twice the size of r²SCAN+rVV10's value. RPBE, without dispersion, has the opposite sign to r²SCAN+rVV10."}, {"quantity": "reverse barrier", "definition": "The energy of the saddle less that of the path's end.", "eV": {"r²SCAN+rVV10": 0.01, "HSE06-D3(BJ)": 0.03, "rev-vdW-DF2": -0.03, "RPBE": -0.03}, "agreement": "The slab's 3 methods with dispersion lie on both sides of zero, and span 0.06 eV.", "zero_point_term_to_add_eV": {"r²SCAN+rVV10": -0.02}}, {"quantity": "largest rise", "definition": "Each method's own largest rise from one state to a later one, between the reactants and the products, among the states that it calculated. In r²SCAN+rVV10 it's from the adsorbed complex to the products apart.", "eV": {"r²SCAN+rVV10": 1.08, "HSE06-D3(BJ)": 1.01, "rev-vdW-DF2": 1.01, "RPBE": 1.14}, "agreement": "The slab's 3 methods with dispersion span 0.07 eV, or 6% of r²SCAN+rVV10's value.", "zero_point_term_to_add_eV": {"r²SCAN+rVV10": -0.17}}, {"quantity": "adsorption energy", "definition": "The energy of the adsorbed complex less that of the reactants apart. It's negative where the gas binds, before it reacts. Only places near the reacting sites were searched.", "eV": {"r²SCAN+rVV10": -0.83, "HSE06-D3(BJ)": -0.57, "rev-vdW-DF2": -0.57, "RPBE": 0.31}, "agreement": "The slab's 3 methods with dispersion agree on the sign, and span 0.26 eV, or 31% of r²SCAN+rVV10's value. RPBE, without dispersion, has the opposite sign to r²SCAN+rVV10."}, {"quantity": "reaction energy", "definition": "The energy of the products apart less that of the reactants apart. It's negative where the step releases energy. The surface after was relaxed from this path's end, and may not be in its lowest form.", "eV": {"r²SCAN+rVV10": 0.25, "HSE06-D3(BJ)": 0.44, "rev-vdW-DF2": 0.45, "RPBE": 0.98}, "agreement": "The slab's 3 methods with dispersion agree on the sign, and span 0.20 eV, or 80% of r²SCAN+rVV10's value. RPBE, without dispersion, has the same sign as r²SCAN+rVV10."}, {"quantity": "reaction energy before anything leaves", "definition": "The energy of the path's end less that of the reactants apart.", "eV": {"r²SCAN+rVV10": -0.12, "HSE06-D3(BJ)": 0.11, "rev-vdW-DF2": 0.04, "RPBE": 1.14}, "agreement": "The slab's 3 methods with dispersion disagree on the sign, and span 0.23 eV, or 192% of r²SCAN+rVV10's value. RPBE, without dispersion, has the opposite sign to r²SCAN+rVV10."}, {"quantity": "desorption energy of what leaves", "definition": "The energy of the products apart less that of the path's end. It includes the surface's relaxation afterwards, and no barrier to it was searched for.", "eV": {"r²SCAN+rVV10": 0.36, "HSE06-D3(BJ)": 0.34, "rev-vdW-DF2": 0.4, "RPBE": -0.17}, "agreement": "The slab's 3 methods with dispersion agree on the sign, and span 0.06 eV, or 17% of r²SCAN+rVV10's value. RPBE, without dispersion, has the opposite sign to r²SCAN+rVV10.", "zero_point_term_to_add_eV": {"r²SCAN+rVV10": -0.06}}, {"quantity": "reaction energy once the surface has settled", "definition": "The same equation's energy, with the surface after in the lowest form that a separate search found for the ligand on that atom. It was relaxed by DFT, at a cutoff of 570 eV throughout, and no path to it was calculated. This record's doubts don't cover that form.", "eV": {"r²SCAN+rVV10": 0.2, "rev-vdW-DF2": 0.39, "RPBE": 0.86}, "agreement": "The slab's 2 methods with dispersion agree on the sign, and span 0.19 eV, or 95% of r²SCAN+rVV10's value. RPBE, without dispersion, has the same sign as r²SCAN+rVV10."}], "rate_constants": {"about": "log₁₀ of rates in s⁻¹ over one saddle at one site, by harmonic transition-state theory. Each takes its method's energies, and r²SCAN+rVV10's quantum vibrations of the atoms that the zero-point terms cover, with those under 50 cm⁻¹ raised to that. The spread is that of the methods with dispersion. It isn't the whole error, since tunnelling, other paths, anharmonic motion and the other atoms' entropy are left out. None is given where a barrier is too low for the theory, or from a molecule that the method binds by under 3kT. They haven't been checked against measurements, and aren't rates of growth or etching.", "tables": [{"of": "From the adsorbed complex over the saddle. The molecule can desorb instead, so this doesn't rank gases by how readily they react. The products lie above this saddle, so the whole step can be far slower.", "rates": [{"celsius": 150, "log10_per_second": {"r²SCAN+rVV10": 5.4, "HSE06-D3(BJ)": 5.7, "rev-vdW-DF2": 7.2, "RPBE": null}, "spread_in_decades": 1.8}, {"celsius": 250, "log10_per_second": {"r²SCAN+rVV10": 6.8, "HSE06-D3(BJ)": 7.0, "rev-vdW-DF2": 8.2, "RPBE": null}, "spread_in_decades": 1.4}, {"celsius": 350, "log10_per_second": {"r²SCAN+rVV10": 7.7, "HSE06-D3(BJ)": 7.9, "rev-vdW-DF2": 8.9, "RPBE": null}, "spread_in_decades": 1.2}]}]}, "notes": ["HSE06-D3(BJ)'s values are less sure, since the program warned of the surface before the step, the saddle, the path's end, the adsorbed complex and the surface after the step (dispersion reference change).", "D3's coefficients for Fe switch near these structures, by a step of about 0.16 eV for each such atom, so HSE06-D3(BJ)'s values, and any that build on them, are less sure."], "states": {"about": "All of these are r²SCAN+rVV10's, unless a key names another method. An atom's number is its place in the cell, and a bonded neighbour is any atom within about 1.3 times the sum of the covalent radii, which at a saddle can be a mere contact. Energies count from the surface before the step, with any arriving gas far away. An imaginary wavenumber is from DFT's curvature along a direction that the optimiser's model gave, so its size is a lower limit. Stiff vibrations are the harmonic ones above 1300 cm⁻¹, of the atoms around the reacting bonds alone. Atoms' moments are Hirshfeld's. A slab's gap and edges are those of the whole thin slab at its k-points, surface states and underside included, so they aren't the material's own. Where a molecule has no bound empty level, its LUMO is a state of its box. The dipole is the whole cell's, and is positive where its positive end is on top.", "in_order": [{"state": "the surface before the step", "is": "a minimum", "lengths_Å": {"Cl61–Fe21": 2.31, "Cl61–Fe22": 2.39}, "bonded_neighbours_Å": {"Fe21": "Cl61 2.31, Cl57 2.39, Cl66 2.40, Cl56 2.41, Cl59 2.60", "Fe22": "Cl62 2.31, Cl58 2.39, Cl61 2.39, Cl59 2.41, Cl60 2.60", "Cl61": "Fe21 2.31, Fe22 2.39"}, "bader_charges_e": {"Fe21": 1.3, "Fe22": 1.3, "Cl61": -0.64}, "moments_muB": {"cell": 96.0, "Fe22": 3.62}, "gap_eV": {"r²SCAN+rVV10": 0.73, "HSE06-D3(BJ)": 3.29}, "band_edges_from_the_vacuum_eV": {"r²SCAN+rVV10": {"highest_filled": -5.53, "lowest_empty": -4.8}, "HSE06-D3(BJ)": {"highest_filled": -7.01, "lowest_empty": -3.72}}, "dipole_e_Å": 0.0}, {"state": "the arriving gas", "is": "a molecule of C₅H₂O₂F₆", "lengths_Å": {"H73–O86": 1.01}, "stiff_vibrations_per_cm": [1388, 1543, 1665, 2895], "bonded_neighbours_Å": {"H73": "O86 1.01", "O74": "C75 1.23", "O86": "H73 1.01, C81 1.31"}, "bader_charges_e": {"H73": 0.65, "O74": -1.15, "O86": -1.16}, "homo_lumo_gap_eV": {"r²SCAN+rVV10": 3.76, "HSE06-D3(BJ)": 4.67}}, {"state": "the adsorbed complex", "is": "a minimum off the path, the lowest that was found with the gas whole, which may lie at another site", "energy_eV": -0.83, "lengths_Å": {"H73–O86": 0.99, "O74–Fe21": 2.04, "O86–Fe22": 2.85}, "stiff_vibrations_per_cm": [1370, 1422, 1537, 3380], "bonded_neighbours_Å": {"Fe21": "O74 2.04, Cl61 2.35, Cl66 2.39, Cl56 2.45, Cl57 2.53, Cl59 2.63", "Fe22": "Cl62 2.31, Cl58 2.40, Cl59 2.41, Cl61 2.43, Cl60 2.55", "H73": "O86 0.99", "O74": "C75 1.25, Fe21 2.04", "O86": "H73 0.99, C81 1.32"}, "bader_charges_e": {"Fe21": 1.44, "Fe22": 1.31, "H73": 0.65, "O74": -1.21, "O86": -1.18, "sum over the atoms from the gas": -0.15}, "moments_muB": {"cell": 96.0, "Fe22": 3.61}, "gap_eV": {"r²SCAN+rVV10": 0.7, "HSE06-D3(BJ)": 2.14}, "dipole_e_Å": 0.32, "other_bonds_since_the_reactants": "Fe21–O74 formed"}, {"state": "the path's start", "is": "a minimum", "energy_eV": -0.79, "lengths_Å": {"O74–Fe22": 2.03, "H73–Cl61": 2.47, "H73–O86": 0.98, "Cl61–Fe21": 2.36, "Cl61–Fe22": 2.4}}, {"state": "the saddle", "is": "a saddle", "energy_eV": -0.11, "lengths_Å": {"O74–Fe22": 1.97, "H73–Cl61": 1.38, "H73–O86": 1.49, "Cl61–Fe21": 2.79, "Cl61–Fe22": 2.61}, "angles_deg": {"Cl61–Fe22–O74": 83, "O86–H73–Cl61": 151, "Fe21–Cl61–H73": 59, "Fe22–Cl61–H73": 84}, "imaginary_wavenumber_per_cm": 112, "stiff_vibrations_per_cm": [1388, 1589, 1757], "bonded_neighbours_Å": {"Fe21": "O86 2.10, Cl66 2.38, Cl56 2.39, Cl57 2.40, Cl59 2.52", "Fe22": "O74 1.97, Cl62 2.35, Cl60 2.48, Cl58 2.48, Cl59 2.55, Cl61 2.61", "Cl61": "H73 1.38, Fe22 2.61", "H73": "Cl61 1.38", "O74": "C75 1.25, Fe22 1.97", "O86": "C81 1.28, Fe21 2.10"}, "bader_charges_e": {"Fe21": 1.35, "Fe22": 1.38, "Cl61": -0.47, "H73": 0.46, "O74": -1.23, "O86": -1.23}, "moments_muB": {"cell": 96.0, "Fe22": 3.61}, "gap_eV": {"r²SCAN+rVV10": 0.67, "HSE06-D3(BJ)": 2.53}, "dipole_e_Å": 0.15}, {"state": "the path's end", "is": "a minimum", "energy_eV": -0.12, "lengths_Å": {"O74–Fe22": 1.97, "H73–Cl61": 1.31, "H73–O86": 1.87, "Cl61–Fe21": 2.82, "Cl61–Fe22": 2.72}, "stiff_vibrations_per_cm": [1456, 1604, 2571], "bonded_neighbours_Å": {"Fe21": "O86 2.02, Cl66 2.40, Cl56 2.40, Cl57 2.43, Cl59 2.52", "Fe22": "O74 1.97, Cl62 2.35, Cl60 2.46, Cl58 2.48, Cl59 2.53, Cl61 2.72", "Cl61": "H73 1.31, Fe22 2.72", "H73": "Cl61 1.31", "O74": "C75 1.25, Fe22 1.97", "O86": "C81 1.27, Fe21 2.02"}, "bader_charges_e": {"Fe21": 1.36, "Fe22": 1.37, "Cl61": -0.36, "H73": 0.39, "O74": -1.23, "O86": -1.24}, "moments_muB": {"cell": 96.0, "Fe22": 3.6}, "gap_eV": {"r²SCAN+rVV10": 0.68, "HSE06-D3(BJ)": 2.71}, "dipole_e_Å": 0.14, "other_bonds_since_the_reactants": "Fe21–O86 formed"}, {"state": "the surface after the step", "is": "a minimum", "lengths_Å": {"O74–Fe22": 1.99}, "stiff_vibrations_per_cm": [1393, 1564], "bonded_neighbours_Å": {"Fe21": "O86 2.10, Cl57 2.39, Cl66 2.41, Cl56 2.43, Cl59 2.46", "Fe22": "O74 1.99, O86 2.20, Cl62 2.40, Cl59 2.45, Cl58 2.50, Cl60 2.54", "O74": "C75 1.25, Fe22 1.99", "O86": "C81 1.29, Fe21 2.10, Fe22 2.20"}, "bader_charges_e": {"Fe21": 1.34, "Fe22": 1.42, "O74": -1.19, "O86": -1.25}, "moments_muB": {"cell": 96.0, "Fe22": 3.65}, "gap_eV": {"r²SCAN+rVV10": 0.69, "HSE06-D3(BJ)": 2.63}, "band_edges_from_the_vacuum_eV": {"r²SCAN+rVV10": {"highest_filled": -5.39, "lowest_empty": -4.7}, "HSE06-D3(BJ)": {"highest_filled": -6.71, "lowest_empty": -4.08}}, "dipole_e_Å": 0.07, "other_bonds_since_the_reactants": "Fe21–O86 and Fe22–O86 formed"}, {"state": "the leaving gas", "is": "a molecule of HCl", "lengths_Å": {"H73–Cl61": 1.28}, "stiff_vibrations_per_cm": [2970], "bonded_neighbours_Å": {"Cl61": "H73 1.28", "H73": "Cl61 1.28"}, "bader_charges_e": {"Cl61": -0.29, "H73": 0.29}, "homo_lumo_gap_eV": {"r²SCAN+rVV10": 7.77, "HSE06-D3(BJ)": 8.29}}]}, "structures": {"about": "Positions in Å of the reacting groups and the atoms that hold them, with the vacuum along +z. The minima and saddles are r²SCAN+rVV10's. The slab is periodic in its plane, so two bonded atoms may be printed a cell apart.", "the path's start": "Fe21 2.97 2.00 13.69; Fe22 0.00 -0.01 14.06; Cl56 5.31 1.48 13.87; Cl57 2.91 1.88 11.31; Cl58 -0.01 -0.11 11.52; Cl59 2.47 -0.50 13.80; Cl60 -0.59 -2.46 13.89; Cl61 0.67 2.29 14.09; Cl62 -2.32 0.33 14.26; Cl66 3.59 4.24 14.27; H73 1.63 1.26 16.12; O74 0.40 -0.18 16.04; C75 0.87 -0.89 16.96; C76 0.09 -2.15 17.36; F77 0.14 -2.33 18.69; F78 -1.19 -2.06 17.00; F79 0.63 -3.23 16.78; C80 2.08 -0.62 17.64; C81 2.83 0.48 17.35; C82 4.16 0.76 18.02; F83 4.49 -0.21 18.87; F84 5.13 0.87 17.10; F85 4.11 1.92 18.70; O86 2.51 1.44 16.51; H87 2.44 -1.31 18.39", "the saddle": "Fe21 3.14 1.95 13.88; Fe22 -0.11 -0.12 13.99; Cl56 5.47 1.45 13.88; Cl57 2.93 1.90 11.49; Cl58 -0.02 -0.13 11.51; Cl59 2.41 -0.46 13.82; Cl60 -0.65 -2.54 13.91; Cl61 0.39 2.44 14.06; Cl62 -2.41 0.32 14.11; Cl66 3.60 4.27 14.14; H73 1.13 2.11 15.18; O74 0.28 -0.02 15.91; C75 0.88 -0.41 16.94; C76 0.35 -1.71 17.58; F77 0.57 -1.75 18.90; F78 -0.96 -1.85 17.36; F79 0.98 -2.75 17.02; C80 2.00 0.20 17.53; C81 2.69 1.25 16.95; C82 3.90 1.83 17.70; F83 4.31 1.05 18.70; F84 4.93 2.01 16.86; F85 3.57 3.02 18.20; O86 2.44 1.86 15.85; H87 2.37 -0.20 18.46", "the path's end": "Fe21 3.14 1.91 13.95; Fe22 -0.09 -0.18 14.00; Cl56 5.49 1.44 13.87; Cl57 2.93 1.88 11.53; Cl58 -0.02 -0.14 11.52; Cl59 2.41 -0.50 13.82; Cl60 -0.64 -2.57 13.91; Cl61 0.38 2.50 14.00; Cl62 -2.38 0.31 14.13; Cl66 3.60 4.26 14.14; H73 0.88 2.23 15.19; O74 0.34 0.02 15.91; C75 0.96 -0.44 16.90; C76 0.41 -1.77 17.47; F77 0.66 -1.89 18.78; F78 -0.90 -1.87 17.27; F79 1.01 -2.79 16.83; C80 2.10 0.10 17.49; C81 2.82 1.16 16.95; C82 4.04 1.68 17.72; F83 4.46 0.84 18.67; F84 5.06 1.92 16.89; F85 3.71 2.84 18.31; O86 2.56 1.80 15.89; H87 2.47 -0.36 18.39"}, "notes_on_the_results": {"doubts": ["DFT also converged a saddle 0.25 eV lower, on a proposed path that the kept run didn't follow. That may belong to only a part of the step or lead to a poorer product, or the barrier may be that much lower."]}, "run_times": ["search for a molecule's low forms with the learned potential OrbMol-v2, 2 runs (2 to 15 atoms): 9 to 82 s each on 8 vCPUs (AMD EPYC).", "search for the step's paths with the learned potential PET-MAD and D3(BJ), 2 runs (87 atoms): 3,270 to 3,281 s each on 16 vCPUs (Intel Xeon).", "r²SCAN+rVV10 relaxation, with the learned potential PET-MAD choosing the steps, 14 runs (72 to 87 atoms): 390 to 4,950 s each on 16 vCPUs (AMD EPYC, AMD EPYC 9755, Intel Xeon).", "r²SCAN+rVV10 single point, with a search for lower electronic states, 17 runs (72 to 87 atoms): 267 to 1,706 s each on 16 vCPUs (AMD EPYC, AMD EPYC 9755, Intel Xeon, Intel Xeon 6975P-C).", "r²SCAN+rVV10 relaxation of a molecule in the DFT code, with the learned potential PET-MAD choosing the steps, 4 runs (2 to 15 atoms): 12 to 44 s each on 8 vCPUs (AMD EPYC, AMD EPYC 9755).", "r²SCAN+rVV10 single point of a molecule in the DFT code, with a search for lower electronic states, 5 runs (2 to 15 atoms): 19 to 38 s each on 8 vCPUs (AMD EPYC, AMD EPYC 9755).", "r²SCAN+rVV10 search for saddles and their ends in the DFT code, with the learned potential PET-MAD choosing the steps, 2 runs (87 atoms): 15,304 to 55,201 s each on 16 vCPUs (AMD EPYC, Intel Xeon 6975P-C).", "search for the lowest product with the learned potential PET-MAD and D3(BJ) (87 atoms): 587 s on 16 vCPUs (AMD EPYC).", "rev-vdW-DF2 single point of a molecule in the DFT code, with a search for lower electronic states, 3 runs (2 to 15 atoms): 13 to 22 s each on 8 vCPUs (AMD EPYC).", "RPBE single point of a molecule in the DFT code, with a search for lower electronic states, 3 runs (2 to 15 atoms): 6 to 12 s each on 8 vCPUs (AMD EPYC).", "HSE06-D3(BJ) single point of a molecule in the DFT code, with a search for lower electronic states, 2 runs (15 atoms): 17 to 19 s each on one H200.", "HSE06-D3(BJ) single point of a molecule in the DFT code, with a search for lower electronic states, 2 runs (2 atoms): 16 to 17 s each on 8 vCPUs (AMD EPYC).", "rev-vdW-DF2 single point, with a search for lower electronic states, 4 runs (72 to 87 atoms): 114 to 361 s each on 16 vCPUs (AMD EPYC, Intel Xeon 6975P-C).", "RPBE single point, with a search for lower electronic states, 4 runs (72 to 87 atoms): 156 to 453 s each on 16 vCPUs (AMD EPYC, AMD EPYC 9755, Intel Xeon 6975P-C).", "HSE06-D3(BJ) single point, with a search for lower electronic states (72 atoms): 69 s on one H200.", "HSE06-D3(BJ) single point, with a search for lower electronic states, 2 runs (85 to 87 atoms): 79 to 87 s each on one H100.", "r²SCAN+rVV10 force constants by finite differences in the DFT code, 7 runs (72 to 87 atoms): 2,561 to 6,335 s each on 16 vCPUs (AMD EPYC 9755, Intel Xeon 6975P-C).", "r²SCAN+rVV10 force constants by finite differences in the DFT code, 2 runs (2 to 15 atoms): 21 to 146 s each on 8 vCPUs (AMD EPYC).", "rev-vdW-DF2 single points on 4 structures in the DFT code, with a search for lower electronic states (87 atoms): 2,069 s on 16 vCPUs (AMD EPYC 9755).", "RPBE single points on 4 structures in the DFT code, with a search for lower electronic states (87 atoms): 1,915 s on 16 vCPUs (AMD EPYC 9755).", "HSE06-D3(BJ) single points on 4 structures in the DFT code, with a search for lower electronic states (87 atoms): 299 s on one H100.", "search for bound states with the learned potential PET-MAD and D3(BJ) (87 atoms): 256 s on 16 vCPUs (AMD EPYC 9755).", "search for low forms with the learned potential PET-MAD and D3(BJ) (85 atoms): 536 s on 16 vCPUs (Intel Xeon).", "anneals by molecular dynamics, and relaxations with a learned potential, and not DFT (85 atoms): 91 s on one shared H100.", "HSE06-D3(BJ) single point, with a search for lower electronic states (85 atoms): 3,677 s on 16 vCPUs (Intel Xeon).", "r²SCAN+rVV10 relaxation of a molecule in the DFT code, with the learned potential OrbMol-v2 choosing the steps, 2 runs (2 to 15 atoms): 13 to 27 s each on 16 vCPUs (AMD EPYC).", "r²SCAN+rVV10 single point of a molecule in the DFT code, with a search for lower electronic states (15 atoms): 29 s on 16 vCPUs (AMD EPYC).", "rev-vdW-DF2 single point of a molecule in the DFT code, with a search for lower electronic states (15 atoms): 20 s on 16 vCPUs (AMD EPYC).", "RPBE single point of a molecule in the DFT code, with a search for lower electronic states (15 atoms): 13 s on 16 vCPUs (AMD EPYC).", "ωB97M-V single point of a molecule in the DFT code, with a search for lower electronic states (15 atoms): 22 s on one H200.", "ωB97M-V single point of a molecule in the DFT code, with a search for lower electronic states (2 atoms): 60 s on 8 vCPUs (AMD EPYC)."]}